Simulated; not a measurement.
{"formula": "RbCoZrS3", "space_group": "P2_1/m", "property": "refractive index and optical absorption", "method": {"name": "r²SCAN by independent particles, moved to HSE06's gap, without excitons, local fields, phonons or spin–orbit coupling", "program": "dft", "known_error": "We have no test on magnets, and in our tests on 54 other crystals with direct gaps over 1.2 eV, it missed the refractive index measured below the gap by 3% on average."}, "notes": ["In a magnet one shift for all transitions is crude, and those within an ion's own shell, which colour many such crystals, are missing.", "HSE06 can open a false gap in a magnetic chalcogenide, pnictide or intermetallic compound of V, Cr, Fe, Co or Ni that is really a metal, or make a real gap far too wide: in one of our tests three times the measured one.", "The onsets share the error of HSE06's gap. In our tests on 44 magnetic insulators of 3d metals, HSE06 missed the measured gap, mostly an edge of absorption, by 0.7 eV on average, and was usually too wide.", "Coordinates of k are in the reciprocal axes of the conventional cell.", "The remaining notes are on the crystal's structure and ground state.", "r²SCAN's large moments can open a gap in a chalcogenide or pnictide of Fe, Co or Ni that is really a metal, as FeSe is, though a real gap may also be over twice as wide.", "r²SCAN can choose the wrong magnetic order, or give one to a crystal that really has none."], "caution": "Some of these results are doubtful; see the notes after them.", "values": {"refractive_index_at_long_wavelengths": 2.69, "electronic_permittivity": 7.24, "refractive_index_at_589_nm": 2.84, "refractive_index_at_589_nm_by_polarisation": {"at 25° from a": 2.42, "at 48° from c": 2.99, "along b": 3.09}, "birefringence_at_long_wavelengths": 0.718, "birefringence_at_589_nm": 0.665, "abbe_number": null, "onset_of_direct_absorption_at_1_per_μm_eV": 1.17, "onset_above_band_gap_eV": 0.12, "onset_of_direct_absorption_at_10_per_μm_eV": 1.84, "direct_absorption_at_589_nm_per_μm": 5.8, "efficiency_of_an_ideal_solar_cell_0.5_μm_thick_by_direct_absorption_percent": 28.3}, "structure": {"cell": {"a": 8.825, "b": 3.722, "c": 9.377, "beta": 113.52}, "sites": [["Rb", "2e", 0.2262, 0.25, 0.2491], ["Co", "2e", 0.0806, 0.25, 0.6063], ["Zr", "2e", 0.6871, 0.25, 0.1627], ["S", "2e", 0.1231, 0.25, 0.8623], ["S", "2e", 0.5268, 0.25, 0.8542], ["S", "2e", 0.7954, 0.25, 0.4562]], "relaxed_in": "r²SCAN", "starting_structure": "a calculated one from the Alexandria database"}, "ground_state": {"method": "r²SCAN", "program": "dft", "energy_above_hull_meV_per_atom": 0, "magnetic_order": "antiferromagnetic"}, "notes_on_the_results": {"notes": ["Every transition is moved up by 0.54 eV, which makes the least direct gap 1.17 eV, as in HSE06. The band gap in HSE06 is 1.05 eV, and without phonons nothing is absorbed between the two.", "The transition across r²SCAN's least direct gap, at the zone-boundary point k = (0, 0, 0.5), is weak: its Kane energy 2|p|²/m is 0.11 eV, as a mean over polarisations. The first transition at that point whose mean Kane energy is 1 eV or more lies 1.88 eV higher.", "Some polarisation reaches 1 per μm at 1.17 eV, and at 2.15 eV all of them do, a spread of 0.98 eV. The first polarisation lies at 57° from a and the last at 33° from c, 90° apart.", "Up to 8 eV, the mean ε₂, smoothed by 0.1 eV, has peaks of 2.7 at 1.9 eV, 5.8 at 2.6 eV, 5.9 at 3.7 eV and 6.8 at 6.5 eV.", "Light of 589 nm lies above the direct gap, so the index there is the real part of a complex one, which we haven't tested and which can change fast with the wavelength. The mean index rises by 0.0773 from 656 to 486 nm, for an Abbe number of 23.9, which doesn't count, since the crystal absorbs at or near those wavelengths.", "Sunlight (AM1.5G) offers 45.6 mA/cm² above the band gap of 1.05 eV, of which a film 500 nm thick on a mirror, with no reflection at its front, absorbs 40.6 by direct transitions. With only the radiative loss of a perfect absorber with that gap, a film's efficiency would be 28.3%.", "The remaining notes are on the crystal's structure and ground state.", "Against the structure on which the magnetic orders were first compared, the lowest one's relaxation shifts atoms by up to 0.10 Å."]}, "run_times": {"this_property": ["HSE06 single point with band energies, 2 runs (12 atoms, 36 k-points, bands at 6 k-points, spin-polarised): 52 s to 2.3 min each on 16 vCPUs.", "PBEsol+U single point, 2 runs (12 atoms, 12 k-points, spin-polarised): 12 to 15 s each on 4 vCPUs (Intel Xeon).", "PBEsol+U search for the lowest filling of the orbitals (12 atoms, 12 k-points, spin-polarised, light settings): 53 s on 4 vCPUs (Intel Xeon).", "r²SCAN single point with independent-particle optics (12 atoms, 144 k-points, 72-point k-mesh for the optics, 129 bands, k·p interpolation between the k-points, spin-polarised): 45 s on 16 vCPUs (AMD EPYC).", "r²SCAN single point with independent-particle optics (12 atoms, 144 k-points, 1 k-point for the optics, 38 empty bands, spin-polarised): 36 s on 16 vCPUs (AMD EPYC).", "Together these used 77 vCPU-minutes."]}}